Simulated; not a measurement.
{"formula": "Pd2Zn2In", "space_group": "P4/mbm", "property": "plasma frequency and Fermi velocity", "method": {"name": "r²SCAN", "program": "The DFT code and BoltzTraP2 26.3.1", "known_error": "In our tests on 28 metals, its plasma frequencies missed the measured ones by 13% in the median and were mostly too high, most of all in the magnets Fe and FeSn, at 1.7 and 2.6 times the measured."}, "notes": ["BoltzTraP2 interpolated the bands from 330 irreducible k-points. The sums over the Fermi surface are at 300 K, without spin–orbit coupling. The plasma frequency is Drude's, unscreened. All electrons are taken to have one mean free path λ, which isn't calculated. Correlations that make electrons heavier are left out."], "structure": {"cell": {"a": 7.18, "c": 3.124}, "sites": [["Pd", "4g", 0.1497, 0.6497, 0], ["Zn", "4h", 0.3558, 0.8558, 0.5], ["In", "2a", 0, 0, 0]], "relaxed_in": "r²SCAN", "starting_structure": "a calculated one from the Alexandria database"}, "values": {"plasma_frequency_eV": 6.71, "rms_fermi_velocity_1e5_m_per_s": 9.21, "resistivity_times_mean_free_path_1e-16_ohm_m2": 10.9, "lowest_plasma_frequency_eV": 6.29, "highest_plasma_frequency_eV": 6.91, "resistivity_times_mean_free_path_along_best_axis_1e-16_ohm_m2": 10.3, "resistivity_times_mean_free_path_along_worst_axis_1e-16_ohm_m2": 11.3}, "ground_state": {"method": "r²SCAN", "program": "dft", "energy_above_hull_meV_per_atom": 95, "magnetic_order": "none"}, "notes_on_the_results": {"notes": ["The plasma frequency is 6.91 eV in the ab plane and 6.29 along c, with a root mean square of 6.71. On their own k-mesh, these sums have 0.33 states per eV and atom at the Fermi level.", "The resistivity times λ is 11.3 × 10⁻¹⁶ Ω m² in the ab plane and 10.3 along c, with a harmonic mean of 10.9."]}, "run_times": {"this_property": ["r²SCAN single point with band energies (10 atoms, 256 k-points, bands at 60 k-points): 18 s on 4 vCPUs (AMD EPYC).", "r²SCAN single point with band energies, 4 runs (10 atoms, 256 k-points): from 8 s (bands at 140 k-points) to 14 s (bands at 320 k-points) on 16 vCPUs (AMD EPYC), summing to 46 s.", "BoltzTraP2, band interpolation and Boltzmann transport, 3 runs (10 atoms, 6 bands): from 12 s (60 irreducible k-points) to 12 s (330 irreducible k-points) on 4 vCPUs (AMD EPYC), summing to 36 s.", "Together these used 16 vCPU-minutes."]}}